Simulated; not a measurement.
{"series": "A molecule breaks one of a surface atom's bonds (the etchant: Cl₂; the proton's relay: none; the surface: α-cristobalite SiO₂(101) with 4.9 single silanols per nm²; the site: 1; the atom's end groups at first: F; the kind of bond: one to the solid; the earlier steps' gas: HF)", "what_changes": "the number of earlier steps on that atom", "about": "These values are gathered from the members' own records, and the series may have further members that aren't given here. A pair of members is compared in the methods that have both. The methods disagree on it if two put it in opposite orders, each by more than any stated margin, and it's otherwise too close to tell if one is within that margin. Signs are counted likewise. A percentage is null where the mean size is within the margin. Agreement between methods doesn't show that they're right.", "quantities": [{"quantity": "the barrier from the lowest earlier minimum on the surface to the saddle, in eV", "methods_and_checks": ["Plane-wave PAW DFT on slabs in VASP 6.6.1, with no zero-point terms. A learned potential proposed the structures, r²SCAN+rVV10 converged them, and any other method is a single point on those. Where 17 saddles from the same search were set against experiments, mostly for small molecules on silicon and metals, r²SCAN+rVV10's energy from the gas was off by 0.38 eV on average (70% of their mean size), and too low in 16. Against seven measured activation energies of eliminations from silanes, halodisilanes and germanes in the gas, r²SCAN+rVV10 with zero-point terms was off by 0.18 eV on average (8%), and missed our mark on the changes between like reactions (0.28 eV off, or about 100% of their mean size). On those molecules ωB97M-V (7%) and CCSD(T) (5%) met our marks. The highest step of one atom's removal didn't predict the measured activation energies of eight whole etches of Si and SiO₂, and missed our mark. Three of those, all by halogens or their atoms, had a stage for which no path to a stable product was found, and the other five were off by 0.8 eV on average (about 80%). These checks, and any counts of repeated searches, are from calculations in our DFT code, another code. The quickest 26 of 28 steps that were searched afresh in both codes had the same sort of outcome, though in one a search found only a part of the path. Their r²SCAN+rVV10 barriers and other energies differed by a mean 0.018 eV (under 2%), and by at most 0.05 eV but for two reaction energies (0.13 and 0.28 eV), whose searches probably found different products. The other 2 weren't compared. RPBE has no dispersion term, so can put a state that dispersion binds, as it does a large adsorbed molecule, far too high. The methods' agreement is therefore also counted without it. A value “on a cluster” is a hybrid's on the slab, corrected to the named method on a cluster that is cut from it, and so isn't independent of that hybrid's."], "members": [{"member": "0, (*O)₃SiF, bond to *O (a back bond)", "note": "Its own record lists a doubt.", "r²SCAN+rVV10": 3.36, "HSE06-D3(BJ)": 3.76, "rev-vdW-DF2": 3.24, "RPBE": 3.65}, {"member": "1, (*O)₂SiF₂, bond to *O (a back bond)", "note": "Its value was withheld."}, {"member": "2, (*O)SiF₃, bond to *O (a back bond)", "note": "Its own record lists a doubt. Its saddle is very loose, or another motion's.", "r²SCAN+rVV10": 2.93, "CCSD(T) on a cluster": 3.52, "HSE06-D3(BJ)": 3.2, "rev-vdW-DF2": 2.67, "RPBE": 2.67, "ωB97M-V on a cluster": 3.58}], "agreement": {"margin": 0.03, "all methods but RPBE and CCSD(T) on a cluster and ωB97M-V on a cluster": {"on_each_member's_sign": {"agree": 2, "disagree": 0}, "on_each_pair's_order": {"agree": 1, "disagree": 0}}, "all methods": {"on_each_member's_sign": {"agree": 2, "disagree": 0}, "on_each_pair's_order": {"agree": 1, "disagree": 0}}, "HSE06-D3(BJ) against r²SCAN+rVV10": {"on_each_member's_sign": {"agree": 2, "disagree": 0}, "on_each_pair's_order": {"agree": 1, "disagree": 0}, "mean_difference": 0.335, "mean_absolute_difference_as_percent_of_the_mean_size": 10.7, "mean_absolute_difference_in_changes_between_members_as_percent_of_their_mean_size": 30.2}, "rev-vdW-DF2 against r²SCAN+rVV10": {"on_each_member's_sign": {"agree": 2, "disagree": 0}, "on_each_pair's_order": {"agree": 1, "disagree": 0}, "mean_difference": -0.19, "mean_absolute_difference_as_percent_of_the_mean_size": 6.0, "mean_absolute_difference_in_changes_between_members_as_percent_of_their_mean_size": 32.6}, "RPBE against r²SCAN+rVV10": {"on_each_member's_sign": {"agree": 2, "disagree": 0}, "on_each_pair's_order": {"agree": 1, "disagree": 0}, "mean_difference": 0.015, "mean_absolute_difference_as_percent_of_the_mean_size": 8.7, "mean_absolute_difference_in_changes_between_members_as_percent_of_their_mean_size": 127.9}}}, {"quantity": "the largest rise on the whole way from the reactants to the products, any desorption included, in eV", "methods_and_checks": ["Plane-wave PAW DFT on slabs in VASP 6.6.1, with no zero-point terms. A learned potential proposed the structures, r²SCAN+rVV10 converged them, and any other method is a single point on those. Where 17 saddles from the same search were set against experiments, mostly for small molecules on silicon and metals, r²SCAN+rVV10's energy from the gas was off by 0.38 eV on average (70% of their mean size), and too low in 16. Against seven measured activation energies of eliminations from silanes, halodisilanes and germanes in the gas, r²SCAN+rVV10 with zero-point terms was off by 0.18 eV on average (8%), and missed our mark on the changes between like reactions (0.28 eV off, or about 100% of their mean size). On those molecules ωB97M-V (7%) and CCSD(T) (5%) met our marks. The highest step of one atom's removal didn't predict the measured activation energies of eight whole etches of Si and SiO₂, and missed our mark. Three of those, all by halogens or their atoms, had a stage for which no path to a stable product was found, and the other five were off by 0.8 eV on average (about 80%). These checks, and any counts of repeated searches, are from calculations in our DFT code, another code. The quickest 26 of 28 steps that were searched afresh in both codes had the same sort of outcome, though in one a search found only a part of the path. Their r²SCAN+rVV10 barriers and other energies differed by a mean 0.018 eV (under 2%), and by at most 0.05 eV but for two reaction energies (0.13 and 0.28 eV), whose searches probably found different products. The other 2 weren't compared. RPBE has no dispersion term, so can put a state that dispersion binds, as it does a large adsorbed molecule, far too high. The methods' agreement is therefore also counted without it. A value “on a cluster” is a hybrid's on the slab, corrected to the named method on a cluster that is cut from it, and so isn't independent of that hybrid's."], "members": [{"member": "0, (*O)₃SiF, bond to *O (a back bond)", "note": "Its own record lists a doubt.", "r²SCAN+rVV10": 3.36, "HSE06-D3(BJ)": 3.76, "rev-vdW-DF2": 3.24, "RPBE": 3.73}, {"member": "1, (*O)₂SiF₂, bond to *O (a back bond)", "note": "Its value was withheld."}, {"member": "2, (*O)SiF₃, bond to *O (a back bond)", "note": "Its own record lists a doubt. Its saddle is very loose, or another motion's.", "r²SCAN+rVV10": 2.93, "CCSD(T) on a cluster": 3.52, "HSE06-D3(BJ)": 3.2, "rev-vdW-DF2": 2.67, "RPBE": 2.75, "ωB97M-V on a cluster": 3.58}], "agreement": {"margin": 0.03, "all methods but RPBE and CCSD(T) on a cluster and ωB97M-V on a cluster": {"on_each_member's_sign": {"agree": 2, "disagree": 0}, "on_each_pair's_order": {"agree": 1, "disagree": 0}}, "all methods": {"on_each_member's_sign": {"agree": 2, "disagree": 0}, "on_each_pair's_order": {"agree": 1, "disagree": 0}}, "HSE06-D3(BJ) against r²SCAN+rVV10": {"on_each_member's_sign": {"agree": 2, "disagree": 0}, "on_each_pair's_order": {"agree": 1, "disagree": 0}, "mean_difference": 0.335, "mean_absolute_difference_as_percent_of_the_mean_size": 10.7, "mean_absolute_difference_in_changes_between_members_as_percent_of_their_mean_size": 30.2}, "rev-vdW-DF2 against r²SCAN+rVV10": {"on_each_member's_sign": {"agree": 2, "disagree": 0}, "on_each_pair's_order": {"agree": 1, "disagree": 0}, "mean_difference": -0.19, "mean_absolute_difference_as_percent_of_the_mean_size": 6.0, "mean_absolute_difference_in_changes_between_members_as_percent_of_their_mean_size": 32.6}, "RPBE against r²SCAN+rVV10": {"on_each_member's_sign": {"agree": 2, "disagree": 0}, "on_each_pair's_order": {"agree": 1, "disagree": 0}, "mean_difference": 0.095, "mean_absolute_difference_as_percent_of_the_mean_size": 8.7, "mean_absolute_difference_in_changes_between_members_as_percent_of_their_mean_size": 127.9}}}, {"quantity": "the saddle's energy from the gas, in eV", "methods_and_checks": ["Plane-wave PAW DFT on slabs in VASP 6.6.1, with no zero-point terms. A learned potential proposed the structures, r²SCAN+rVV10 converged them, and any other method is a single point on those. Where 17 saddles from the same search were set against experiments, mostly for small molecules on silicon and metals, r²SCAN+rVV10's energy from the gas was off by 0.38 eV on average (70% of their mean size), and too low in 16. Against seven measured activation energies of eliminations from silanes, halodisilanes and germanes in the gas, r²SCAN+rVV10 with zero-point terms was off by 0.18 eV on average (8%), and missed our mark on the changes between like reactions (0.28 eV off, or about 100% of their mean size). On those molecules ωB97M-V (7%) and CCSD(T) (5%) met our marks. The highest step of one atom's removal didn't predict the measured activation energies of eight whole etches of Si and SiO₂, and missed our mark. Three of those, all by halogens or their atoms, had a stage for which no path to a stable product was found, and the other five were off by 0.8 eV on average (about 80%). These checks, and any counts of repeated searches, are from calculations in our DFT code, another code. The quickest 26 of 28 steps that were searched afresh in both codes had the same sort of outcome, though in one a search found only a part of the path. Their r²SCAN+rVV10 barriers and other energies differed by a mean 0.018 eV (under 2%), and by at most 0.05 eV but for two reaction energies (0.13 and 0.28 eV), whose searches probably found different products. The other 2 weren't compared. RPBE has no dispersion term, so can put a state that dispersion binds, as it does a large adsorbed molecule, far too high. The methods' agreement is therefore also counted without it. A value “on a cluster” is a hybrid's on the slab, corrected to the named method on a cluster that is cut from it, and so isn't independent of that hybrid's."], "members": [{"member": "0, (*O)₃SiF, bond to *O (a back bond)", "note": "Its own record lists a doubt.", "r²SCAN+rVV10": 2.97, "HSE06-D3(BJ)": 3.41, "rev-vdW-DF2": 2.88, "RPBE": 3.73}, {"member": "1, (*O)₂SiF₂, bond to *O (a back bond)", "note": "Its value was withheld."}, {"member": "2, (*O)SiF₃, bond to *O (a back bond)", "note": "Its own record lists a doubt. Its saddle is very loose, or another motion's.", "r²SCAN+rVV10": 2.51, "CCSD(T) on a cluster": 3.15, "HSE06-D3(BJ)": 2.83, "rev-vdW-DF2": 2.28, "RPBE": 2.75, "ωB97M-V on a cluster": 3.21}], "agreement": {"margin": 0.03, "all methods but RPBE and CCSD(T) on a cluster and ωB97M-V on a cluster": {"on_each_member's_sign": {"agree": 2, "disagree": 0}, "on_each_pair's_order": {"agree": 1, "disagree": 0}}, "all methods": {"on_each_member's_sign": {"agree": 2, "disagree": 0}, "on_each_pair's_order": {"agree": 1, "disagree": 0}}, "HSE06-D3(BJ) against r²SCAN+rVV10": {"on_each_member's_sign": {"agree": 2, "disagree": 0}, "on_each_pair's_order": {"agree": 1, "disagree": 0}, "mean_difference": 0.38, "mean_absolute_difference_as_percent_of_the_mean_size": 13.9, "mean_absolute_difference_in_changes_between_members_as_percent_of_their_mean_size": 26.1}, "rev-vdW-DF2 against r²SCAN+rVV10": {"on_each_member's_sign": {"agree": 2, "disagree": 0}, "on_each_pair's_order": {"agree": 1, "disagree": 0}, "mean_difference": -0.16, "mean_absolute_difference_as_percent_of_the_mean_size": 5.8, "mean_absolute_difference_in_changes_between_members_as_percent_of_their_mean_size": 30.4}, "RPBE against r²SCAN+rVV10": {"on_each_member's_sign": {"agree": 2, "disagree": 0}, "on_each_pair's_order": {"agree": 1, "disagree": 0}, "mean_difference": 0.5, "mean_absolute_difference_as_percent_of_the_mean_size": 18.2, "mean_absolute_difference_in_changes_between_members_as_percent_of_their_mean_size": 113.0}}}, {"quantity": "the adsorption energy, in eV", "methods_and_checks": ["Plane-wave PAW DFT on slabs in VASP 6.6.1, with no zero-point terms. A learned potential proposed the structures, r²SCAN+rVV10 converged them, and any other method is a single point on those. Where 17 saddles from the same search were set against experiments, mostly for small molecules on silicon and metals, r²SCAN+rVV10's energy from the gas was off by 0.38 eV on average (70% of their mean size), and too low in 16. Against seven measured activation energies of eliminations from silanes, halodisilanes and germanes in the gas, r²SCAN+rVV10 with zero-point terms was off by 0.18 eV on average (8%), and missed our mark on the changes between like reactions (0.28 eV off, or about 100% of their mean size). On those molecules ωB97M-V (7%) and CCSD(T) (5%) met our marks. The highest step of one atom's removal didn't predict the measured activation energies of eight whole etches of Si and SiO₂, and missed our mark. Three of those, all by halogens or their atoms, had a stage for which no path to a stable product was found, and the other five were off by 0.8 eV on average (about 80%). These checks, and any counts of repeated searches, are from calculations in our DFT code, another code. The quickest 26 of 28 steps that were searched afresh in both codes had the same sort of outcome, though in one a search found only a part of the path. Their r²SCAN+rVV10 barriers and other energies differed by a mean 0.018 eV (under 2%), and by at most 0.05 eV but for two reaction energies (0.13 and 0.28 eV), whose searches probably found different products. The other 2 weren't compared. RPBE has no dispersion term, so can put a state that dispersion binds, as it does a large adsorbed molecule, far too high. The methods' agreement is therefore also counted without it. A value “on a cluster” is a hybrid's on the slab, corrected to the named method on a cluster that is cut from it, and so isn't independent of that hybrid's."], "members": [{"member": "0, (*O)₃SiF, bond to *O (a back bond)", "note": "Its own record lists a doubt.", "r²SCAN+rVV10": -0.39, "CCSD(T) on a cluster": -0.35, "HSE06-D3(BJ)": -0.35, "rev-vdW-DF2": -0.36, "RPBE": 0.08, "ωB97M-V on a cluster": -0.35}, {"member": "1, (*O)₂SiF₂, bond to *O (a back bond)", "note": "Its own record lists a doubt.", "r²SCAN+rVV10": -0.38, "CCSD(T) on a cluster": -0.33, "HSE06-D3(BJ)": -0.35, "rev-vdW-DF2": -0.35, "RPBE": 0.08, "ωB97M-V on a cluster": -0.34}, {"member": "2, (*O)SiF₃, bond to *O (a back bond)", "note": "Its own record lists a doubt.", "r²SCAN+rVV10": -0.42, "CCSD(T) on a cluster": -0.37, "HSE06-D3(BJ)": -0.37, "rev-vdW-DF2": -0.39, "RPBE": 0.08, "ωB97M-V on a cluster": -0.37}], "agreement": {"margin": 0.03, "all methods but CCSD(T) on a cluster and RPBE and ωB97M-V on a cluster": {"on_each_member's_sign": {"agree": 3, "disagree": 0}, "on_each_pair's_order": {"agree": 0, "disagree": 0, "too_close_to_tell": 3}}, "all methods": {"on_each_member's_sign": {"agree": 0, "disagree": 3}, "on_each_pair's_order": {"agree": 0, "disagree": 0, "too_close_to_tell": 3}}, "HSE06-D3(BJ) against r²SCAN+rVV10": {"on_each_member's_sign": {"agree": 3, "disagree": 0}, "on_each_pair's_order": {"agree": 0, "disagree": 0, "too_close_to_tell": 3}, "mean_difference": 0.04, "mean_absolute_difference_as_percent_of_the_mean_size": 10.1, "mean_absolute_difference_in_changes_between_members_as_percent_of_their_mean_size": null}, "rev-vdW-DF2 against r²SCAN+rVV10": {"on_each_member's_sign": {"agree": 3, "disagree": 0}, "on_each_pair's_order": {"agree": 1, "disagree": 0, "too_close_to_tell": 2}, "mean_difference": 0.03, "mean_absolute_difference_as_percent_of_the_mean_size": 7.6, "mean_absolute_difference_in_changes_between_members_as_percent_of_their_mean_size": null}, "CCSD(T) on a cluster against r²SCAN+rVV10": {"on_each_member's_sign": {"agree": 3, "disagree": 0}, "on_each_pair's_order": {"agree": 1, "disagree": 0, "too_close_to_tell": 2}, "mean_difference": 0.0467, "mean_absolute_difference_as_percent_of_the_mean_size": 11.8, "mean_absolute_difference_in_changes_between_members_as_percent_of_their_mean_size": null}, "RPBE against r²SCAN+rVV10": {"on_each_member's_sign": {"agree": 0, "disagree": 3}, "on_each_pair's_order": {"agree": 0, "disagree": 0, "too_close_to_tell": 3}, "mean_difference": 0.477, "mean_absolute_difference_as_percent_of_the_mean_size": 120.2, "mean_absolute_difference_in_changes_between_members_as_percent_of_their_mean_size": null}, "ωB97M-V on a cluster against r²SCAN+rVV10": {"on_each_member's_sign": {"agree": 3, "disagree": 0}, "on_each_pair's_order": {"agree": 0, "disagree": 0, "too_close_to_tell": 3}, "mean_difference": 0.0433, "mean_absolute_difference_as_percent_of_the_mean_size": 10.9, "mean_absolute_difference_in_changes_between_members_as_percent_of_their_mean_size": null}}}, {"quantity": "the reaction energy, in eV", "methods_and_checks": ["Plane-wave PAW DFT on slabs in VASP 6.6.1, with no zero-point terms. A learned potential proposed the structures, r²SCAN+rVV10 converged them, and any other method is a single point on those. Where 17 saddles from the same search were set against experiments, mostly for small molecules on silicon and metals, r²SCAN+rVV10's energy from the gas was off by 0.38 eV on average (70% of their mean size), and too low in 16. Against seven measured activation energies of eliminations from silanes, halodisilanes and germanes in the gas, r²SCAN+rVV10 with zero-point terms was off by 0.18 eV on average (8%), and missed our mark on the changes between like reactions (0.28 eV off, or about 100% of their mean size). On those molecules ωB97M-V (7%) and CCSD(T) (5%) met our marks. The highest step of one atom's removal didn't predict the measured activation energies of eight whole etches of Si and SiO₂, and missed our mark. Three of those, all by halogens or their atoms, had a stage for which no path to a stable product was found, and the other five were off by 0.8 eV on average (about 80%). These checks, and any counts of repeated searches, are from calculations in our DFT code, another code. The quickest 26 of 28 steps that were searched afresh in both codes had the same sort of outcome, though in one a search found only a part of the path. Their r²SCAN+rVV10 barriers and other energies differed by a mean 0.018 eV (under 2%), and by at most 0.05 eV but for two reaction energies (0.13 and 0.28 eV), whose searches probably found different products. The other 2 weren't compared. RPBE has no dispersion term, so can put a state that dispersion binds, as it does a large adsorbed molecule, far too high. The methods' agreement is therefore also counted without it. A value “on a cluster” is a hybrid's on the slab, corrected to the named method on a cluster that is cut from it, and so isn't independent of that hybrid's."], "members": [{"member": "0, (*O)₃SiF, bond to *O (a back bond)", "note": "Its own record lists a doubt. It's to the lowest product found, which is at another bond or site than the path. The path's own is +1.82 eV in r²SCAN+rVV10.", "r²SCAN+rVV10": 1.65, "HSE06-D3(BJ)": 1.82, "rev-vdW-DF2": 1.72, "RPBE": 2.57}, {"member": "1, (*O)₂SiF₂, bond to *O (a back bond)", "note": "Its own record lists a doubt. It's to the lowest product found, which is at another bond or site than the path. The path's own is +1.25 eV in r²SCAN+rVV10.", "r²SCAN+rVV10": 1.14, "HSE06-D3(BJ)": 1.22, "rev-vdW-DF2": 1.14, "RPBE": 1.74}, {"member": "2, (*O)SiF₃, bond to *O (a back bond)", "note": "Its own record lists a doubt.", "r²SCAN+rVV10": 1.37, "CCSD(T) on a cluster": 1.49, "HSE06-D3(BJ)": 1.42, "rev-vdW-DF2": 1.27, "RPBE": 1.07, "ωB97M-V on a cluster": 1.43}], "agreement": {"margin": 0.03, "all methods but RPBE and CCSD(T) on a cluster and ωB97M-V on a cluster": {"on_each_member's_sign": {"agree": 3, "disagree": 0}, "on_each_pair's_order": {"agree": 3, "disagree": 0}}, "all methods": {"on_each_member's_sign": {"agree": 3, "disagree": 0}, "on_each_pair's_order": {"agree": 2, "disagree": 1}}, "HSE06-D3(BJ) against r²SCAN+rVV10": {"on_each_member's_sign": {"agree": 3, "disagree": 0}, "on_each_pair's_order": {"agree": 3, "disagree": 0}, "mean_difference": 0.1, "mean_absolute_difference_as_percent_of_the_mean_size": 7.2, "mean_absolute_difference_in_changes_between_members_as_percent_of_their_mean_size": 23.5}, "rev-vdW-DF2 against r²SCAN+rVV10": {"on_each_member's_sign": {"agree": 3, "disagree": 0}, "on_each_pair's_order": {"agree": 3, "disagree": 0}, "mean_difference": -0.01, "mean_absolute_difference_as_percent_of_the_mean_size": 4.1, "mean_absolute_difference_in_changes_between_members_as_percent_of_their_mean_size": 33.3}, "RPBE against r²SCAN+rVV10": {"on_each_member's_sign": {"agree": 3, "disagree": 0}, "on_each_pair's_order": {"agree": 2, "disagree": 1}, "mean_difference": 0.407, "mean_absolute_difference_as_percent_of_the_mean_size": 43.8, "mean_absolute_difference_in_changes_between_members_as_percent_of_their_mean_size": 239.2}}}]}